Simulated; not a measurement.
{"material": "amorphous SiO₂/largely crystalline HfO₂ with an oxide layer of 50% Al and 50% W", "family": "dipole layers between amorphous silica and largely crystalline hafnia", "design": {"dopant": "Al", "codopant": "W", "share": 50}, "added_cations_1e14_per_cm2": {"Al": 3.63, "W": 3.63}, "method": "Learned potentials made this structure. NEP89 quenched the two films, and PET-MAD relaxed them, and then, with every mass set to 25 u, melted the middle of the stack at 5000 K, held it at 3200 K for 4.5 ps, cooled it to 1400 K in 9 ps and then to 100 K, and relaxed it. r²SCAN at 500 eV (PAW, Γ point, dipole correction) then relaxed it for up to 12 steps, towards 0.12 eV/Å. Atoms tagged 0 stayed where the potentials put them, and those tagged 2 moved as one body. The undoped stacks' and crystalline oxides' values were calculated beforehand in the DFT code, with the same PAW files. A threshold shift is the vacuum step of a blank, which is the same stack with a layer of HfO₂, less this stack's.", "check_against_measurements": "This method missed its check: for six elements, differences between mean shifts were 0.32 V off, where 0.25 was allowed and predicting no change gives 0.44. That supports a large change's direction, and not its size. The other quantities are unchecked. Measured with Al alone, in other stacks: +40 mV for each 10¹⁴/cm² (Suarez-Segovia et al., IEEE Electron Device Letters), and +0.12 V for 0.56 nm of its oxide (Zheng et al., IEEE Transactions on Electron Devices, 2022). No measured shift was compared for W.", "limits": "There is no silicon channel, gate metal or fixed charge, and the layer was put at the interface by hand. The potentials have no explicit long-range electrostatics. PET-MAD's energies favour large dipoles more than r²SCAN's do, so it probably exaggerates differences between layers. The slab's free faces can set its gap. The melt's height is fixed by an assumed volume for each oxide, which the added thickness mostly repeats.", "note": "This is one small glass. Its step scatters from glass to glass by 0.6 to 1.2 V, depending on the layer, so only the mean of many is a prediction. A state's shares are as the DFT code divides it among the atoms, and another division would give other shares.", "zero_of_the_shifts": "The blank only adds HfO₂ to HfO₂, which should shift nothing, yet its vacuum step lies 0.26 ± 0.05 V from that of the stack with no layer, for an unknown cause. So the zero of these shifts is unsure by about that much, and those from the blank were mostly more negative than the measured ones.", "threshold_shift_of_all_cells_V": {"mean": 0.095, "standard_error": 0.073, "cells": 124, "mean_from_the_stack_with_no_layer": 0.362}, "r2SCAN": {"vacuum_step_hafnia_less_silica_eV": -1.564, "slab_gap_eV": 3.932, "highest_filled_state_shares": {"O": 0.96, "Si": 0.01, "Hf": 0.01, "Al": 0.01, "W": 0.01}, "lowest_empty_state_shares": {"O": 0.4, "Si": 0.02, "Hf": 0.05, "Al": 0.0, "W": 0.53}, "threshold_shift_V": 0.298, "largest_force_left_eV_per_angstrom": 0.085, "dopants": {"Al": {"effective_coordination_number": 3.94, "oxygen_bond_angstrom": 1.779, "share_of_its_oxygens_on_Si": 0.38, "share_of_its_oxygens_on_Hf": 0.5}, "W": {"effective_coordination_number": 4.44, "oxygen_bond_angstrom": 1.826, "share_of_its_oxygens_on_Si": 0.26, "share_of_its_oxygens_on_Hf": 0.42}}, "Si_O_Si_bridges": 42, "oxygens_on_one_Si": 12, "O_O_bonds": 0}, "structure_from_the_learned_potentials": {"cell_angstrom": [10.5, 10.5, 30.0], "elements": "O O Si O O O O O O Si Si O Si Si Si O O O Si O O O Si O O O Si Si O O Si O O O Si O Si O O Si O O O O O Si O Si O Si Si O O Si Si Si O O O O O Si O O O O Si Si O O O O Hf O O Hf Hf O O Hf O O O Hf O O O O O O O O O Hf O O O Hf Hf O O Hf O Hf O O Hf O Hf O Hf O O O Hf O Hf Hf O O O O O Hf Hf O Hf Hf Hf Hf O O O O O O Hf O O O O Hf O O Al O O O O Al O O O O O Al W O W O O O O O Al W O O W O", "tags": "01111011100000101111101111100001011011100010001001100011011011101101010121122121111122211211222211222111122221212111122222112112111111221122222211111111111111111111111111", "positions_angstrom": [[4.499, 5.243, 8.214], [2.16, 2.648, 9.723], [5.571, 4.38, 11.336], [5.61, 8.894, 11.406], [9.484, 0.365, 13.683], [5.368, 9.921, 8.044], [5.551, 4.387, 12.948], [9.318, 0.375, 10.575], [9.445, 5.187, 11.174], [0.792, 3.009, 8.865], [7.914, 2.068, 6.59], [8.447, 5.785, 8.724], [2.76, 0.124, 5.85], [0.438, 2.083, 6.08], [8.096, 5.53, 10.333], [2.792, 8.955, 5.436], [0.713, 4.491, 13.062], [0.436, 8.652, 10.014], [9.678, 4.317, 12.537], [7.323, 6.771, 11.028], [9.348, 8.714, 12.056], [0.823, 3.657, 5.695], [2.058, 8.299, 10.334], [6.094, 0.901, 10.07], [7.97, 8.843, 9.834], [7.029, 4.324, 10.595], [2.415, 1.946, 11.16], [3.788, 9.513, 8.238], [1.086, 4.467, 8.146], [6.609, 2.054, 5.585], [2.963, 7.455, 6.267], [5.473, 7.462, 9.304], [4.731, 3.863, 5.96], [4.922, 2.985, 10.865], [4.254, 6.338, 9.453], [4.02, 1.155, 5.431], [1.981, 3.645, 13.591], [0.619, 8.979, 14.026], [4.187, 1.627, 14.982], [8.201, 5.135, 7.267], [9.337, 1.757, 5.837], [6.716, 5.608, 6.698], [1.018, 1.215, 11.529], [8.079, 3.522, 7.294], [2.84, 0.066, 7.469], [6.01, 0.874, 8.46], [4.608, 5.549, 10.822], [5.057, 2.26, 6.118], [9.622, 5.495, 6.496], [10.017, 1.722, 11.102], [5.22, 1.482, 11.297], [3.342, 8.028, 7.744], [1.396, 0.926, 5.39], [5.08, 5.308, 6.685], [9.583, 9.233, 13.551], [6.578, 8.076, 10.398], [7.493, 1.018, 7.781], [3.675, 0.84, 11.294], [2.496, 8.467, 11.87], [1.676, 6.366, 6.284], [2.708, 6.867, 9.791], [5.109, 0.591, 14.152], [10.049, 2.777, 9.839], [4.261, 6.503, 5.887], [3.109, 9.446, 9.708], [6.339, 0.167, 15.164], [0.707, 5.04, 6.634], [9.425, 9.241, 10.543], [0.707, 1.94, 7.662], [2.725, 3.039, 12.298], [5.08, 1.998, 7.731], [5.79, 1.26, 12.786], [8.986, 4.75, 23.071], [8.943, 10.186, 20.966], [5.307, 6.297, 14.889], [3.735, 2.163, 24.177], [7.235, 2.164, 24.179], [0.326, 4.711, 18.911], [5.484, 6.112, 24.552], [2.234, 8.987, 19.201], [2.008, 4.883, 20.97], [5.574, 10.497, 20.81], [2.0, 10.194, 20.963], [8.788, 9.018, 19.148], [0.231, 8.886, 22.795], [8.988, 3.307, 24.601], [3.734, 8.885, 22.792], [3.769, 10.315, 19.033], [8.89, 4.905, 20.826], [3.739, 6.164, 22.593], [5.457, 5.341, 20.962], [8.348, 8.73, 17.27], [7.229, 8.884, 22.794], [8.979, 9.998, 23.078], [7.233, 6.165, 22.593], [8.98, 0.864, 24.551], [0.057, 2.175, 18.712], [0.245, 5.991, 20.459], [5.482, 10.002, 23.081], [7.239, 3.635, 22.785], [1.984, 3.305, 24.595], [0.224, 0.927, 20.36], [6.729, 5.41, 18.708], [5.526, 3.806, 18.398], [9.232, 7.215, 19.905], [0.235, 6.166, 22.592], [5.487, 4.752, 23.07], [5.484, 0.867, 24.558], [0.232, 7.409, 24.181], [1.48, 0.216, 15.801], [3.733, 7.41, 24.181], [4.856, 4.186, 16.516], [8.979, 8.553, 24.606], [2.374, 8.733, 17.28], [2.074, 3.455, 18.893], [2.48, 2.535, 17.261], [7.239, 6.296, 20.341], [0.233, 2.162, 24.175], [1.983, 6.11, 24.548], [3.737, 3.634, 22.783], [1.983, 0.863, 24.548], [0.231, 0.915, 22.592], [8.705, 0.794, 16.398], [7.393, 1.204, 20.549], [7.23, 7.409, 24.182], [8.263, 3.701, 17.299], [3.632, 6.108, 20.398], [1.983, 9.997, 23.076], [9.093, 3.488, 19.142], [3.664, 1.088, 20.514], [2.729, 7.566, 14.897], [4.286, 2.658, 19.54], [3.611, 4.938, 18.79], [4.14, 7.939, 19.74], [3.741, 0.915, 22.594], [1.983, 8.552, 24.604], [10.237, 1.256, 15.226], [1.908, 2.151, 20.441], [7.23, 0.915, 22.595], [0.235, 3.635, 22.781], [5.48, 8.556, 24.61], [1.987, 4.749, 23.07], [8.983, 6.112, 24.55], [5.486, 3.309, 24.596], [4.023, 9.257, 12.076], [1.727, 7.248, 20.05], [6.738, 3.709, 15.041], [9.745, 3.182, 15.301], [1.548, 2.424, 14.583], [8.932, 7.7, 16.01], [7.033, 2.905, 19.588], [3.124, 4.532, 14.344], [9.421, 2.708, 12.253], [7.771, 0.328, 18.806], [6.143, 1.858, 17.312], [5.348, 9.206, 19.374], [1.575, 8.574, 15.609], [0.203, 7.56, 16.232], [6.94, 0.35, 16.918], [9.15, 2.205, 20.779], [8.592, 8.456, 14.516], [5.837, 9.625, 17.686], [6.86, 8.239, 19.836], [4.233, 9.846, 13.676], [2.647, 1.631, 15.789], [8.336, 4.318, 15.543], [8.705, 4.847, 13.697], [0.258, 9.76, 19.079], [4.958, 4.657, 14.75], [8.387, 6.035, 16.066]]}, "structure_after_r2SCAN": {"cell_angstrom": [10.5, 10.5, 30.0], "elements": "O O Si O O O O O O Si Si O Si Si Si O O O Si O O O Si O O O Si Si O O Si O O O Si O Si O O Si O O O O O Si O Si O Si Si O O Si Si Si O O O O O Si O O O O Si Si O O O O Hf O O Hf Hf O O Hf O O O Hf O O O O O O O O O Hf O O O Hf Hf O O Hf O Hf O O Hf O Hf O Hf O O O Hf O Hf Hf O O O O O Hf Hf O Hf Hf Hf Hf O O O O O O Hf O O O O Hf O O Al O O O O Al O O O O O Al W O W O O O O O Al W O O W O", "tags": "01111011100000101111101111100001011011100010001001100011011011101101010121122121111122211211222211222111122221212111122222112112111111221122222211111111111111111111111111", "positions_angstrom": [[4.499, 5.243, 8.214], [2.162, 2.647, 9.723], [5.58, 4.392, 11.354], [5.611, 8.912, 11.375], [9.43, 0.37, 13.628], [5.368, 9.921, 8.044], [5.54, 4.399, 12.966], [9.339, 0.375, 10.584], [9.462, 5.206, 11.171], [0.792, 3.009, 8.865], [7.914, 2.068, 6.59], [8.447, 5.785, 8.724], [2.76, 0.124, 5.85], [0.438, 2.083, 6.08], [8.107, 5.541, 10.336], [2.792, 8.955, 5.436], [0.736, 4.509, 13.048], [0.449, 8.66, 10.001], [9.697, 4.339, 12.534], [7.34, 6.791, 11.021], [9.354, 8.696, 12.034], [0.823, 3.657, 5.695], [2.065, 8.299, 10.336], [6.097, 0.911, 10.068], [7.979, 8.854, 9.814], [7.044, 4.339, 10.625], [2.424, 1.959, 11.165], [3.788, 9.513, 8.238], [1.086, 4.467, 8.146], [6.609, 2.054, 5.585], [2.963, 7.455, 6.267], [5.492, 7.455, 9.289], [4.731, 3.863, 5.96], [4.936, 2.998, 10.868], [4.269, 6.341, 9.453], [4.02, 1.155, 5.431], [1.999, 3.664, 13.589], [0.586, 9.012, 14.024], [4.19, 1.627, 14.976], [8.201, 5.135, 7.267], [9.337, 1.757, 5.837], [6.716, 5.608, 6.698], [1.026, 1.241, 11.551], [8.079, 3.522, 7.294], [2.84, 0.066, 7.469], [6.01, 0.874, 8.46], [4.628, 5.562, 10.825], [5.057, 2.26, 6.118], [9.622, 5.495, 6.496], [10.023, 1.731, 11.11], [5.233, 1.497, 11.299], [3.342, 8.028, 7.744], [1.396, 0.926, 5.39], [5.08, 5.308, 6.685], [9.55, 9.237, 13.526], [6.587, 8.086, 10.383], [7.493, 1.018, 7.781], [3.685, 0.849, 11.296], [2.502, 8.484, 11.868], [1.676, 6.366, 6.284], [2.723, 6.872, 9.793], [5.115, 0.59, 14.148], [10.052, 2.775, 9.839], [4.261, 6.503, 5.887], [3.125, 9.447, 9.714], [6.338, 0.154, 15.162], [0.707, 5.04, 6.634], [9.436, 9.241, 10.528], [0.707, 1.94, 7.662], [2.747, 3.052, 12.299], [5.08, 1.998, 7.731], [5.8, 1.27, 12.788], [8.985, 4.728, 23.082], [8.933, 10.154, 20.975], [5.306, 6.308, 14.926], [3.733, 2.141, 24.188], [7.233, 2.142, 24.19], [0.329, 4.692, 18.931], [5.482, 6.09, 24.563], [2.227, 8.956, 19.204], [2.006, 4.855, 20.983], [5.578, 10.455, 20.813], [2.003, 10.158, 20.973], [8.789, 8.99, 19.147], [0.229, 8.865, 22.806], [8.986, 3.286, 24.612], [3.733, 8.864, 22.803], [3.762, 10.277, 19.033], [8.895, 4.882, 20.844], [3.737, 6.142, 22.604], [5.456, 5.316, 20.975], [8.348, 8.716, 17.266], [7.227, 8.863, 22.805], [8.978, 9.977, 23.089], [7.231, 6.144, 22.604], [8.979, 0.842, 24.562], [0.064, 2.157, 18.738], [0.246, 5.969, 20.47], [5.481, 9.98, 23.092], [7.238, 3.614, 22.796], [1.982, 3.284, 24.606], [0.221, 0.901, 20.369], [6.75, 5.366, 18.732], [5.53, 3.772, 18.411], [9.232, 7.185, 19.897], [0.234, 6.145, 22.603], [5.486, 4.73, 23.081], [5.482, 0.845, 24.568], [0.23, 7.387, 24.192], [1.49, 0.22, 15.768], [3.732, 7.388, 24.192], [4.864, 4.176, 16.533], [8.977, 8.532, 24.617], [2.327, 8.722, 17.276], [2.064, 3.427, 18.907], [2.491, 2.511, 17.276], [7.247, 6.272, 20.353], [0.232, 2.141, 24.186], [1.981, 6.088, 24.559], [3.736, 3.612, 22.794], [1.981, 0.842, 24.559], [0.229, 0.893, 22.603], [8.737, 0.744, 16.374], [7.397, 1.17, 20.55], [7.228, 7.388, 24.193], [8.341, 3.708, 17.288], [3.631, 6.077, 20.405], [1.981, 9.976, 23.087], [9.097, 3.465, 19.156], [3.669, 1.044, 20.518], [2.71, 7.568, 14.878], [4.317, 2.609, 19.562], [3.617, 4.892, 18.815], [4.141, 7.9, 19.728], [3.739, 0.893, 22.605], [1.981, 8.531, 24.615], [10.24, 1.234, 15.161], [1.92, 2.111, 20.441], [7.229, 0.894, 22.606], [0.234, 3.614, 22.792], [5.478, 8.535, 24.621], [1.985, 4.728, 23.081], [8.982, 6.09, 24.561], [5.484, 3.288, 24.607], [4.02, 9.307, 12.029], [1.732, 7.211, 20.047], [6.747, 3.719, 15.037], [9.719, 3.137, 15.245], [1.561, 2.441, 14.576], [8.913, 7.701, 15.984], [7.048, 2.873, 19.59], [3.128, 4.556, 14.359], [9.427, 2.73, 12.252], [7.807, 0.318, 18.802], [6.205, 1.853, 17.304], [5.348, 9.17, 19.37], [1.56, 8.58, 15.589], [0.182, 7.554, 16.181], [6.973, 0.328, 16.908], [9.147, 2.174, 20.794], [8.562, 8.464, 14.497], [5.856, 9.63, 17.7], [6.86, 8.213, 19.842], [4.243, 9.852, 13.649], [2.645, 1.637, 15.783], [8.346, 4.32, 15.528], [8.731, 4.88, 13.698], [0.251, 9.731, 19.103], [4.962, 4.67, 14.774], [8.373, 6.038, 16.052]]}, "run_times": ["melt and quench of 2 cells with the learned potential PET-MAD, 64 runs (170 atoms): 2,884 to 5,459 s each on 4 vCPUs (AMD EPYC).", "r²SCAN relaxation, 127 runs (170 atoms): 126 to 1,342 s each on 16 vCPUs (AMD EPYC, Intel Xeon).", "HSE06 single point, 4 runs (170 atoms): 478 to 1,537 s each on 16 vCPUs (AMD EPYC, Intel Xeon)."]}